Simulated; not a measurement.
{"material": "amorphous Si₉₅Mg₅ oxynitride with 16% N", "nominal_atomic_percent": {"Mg": 1.78, "N": 10.3, "O": 54.06, "Si": 33.86}, "how_its_cells_were_made": "The learned potential PET-MAD-S 1.6 cooled 6 melts of about 98 atoms (starting temperature 3900 to 4400 K) at 85 to 96 K/ps, with its pressure corrected to DFT's, to 45% of their starting temperature, and then to 300 K in a few ps. VASP, in r²SCAN+rVV10 without spin, then relaxed each glass's atoms and volume at 0 K. Springs kept the hot anions from pairing. So fast a quench leaves more disorder than a real glass has, and the composition may really crystallise or unmix.", "cells": 6, "density": {"method": "The volume that VASP's r²SCAN+rVV10 gave after the learned potential's quench.", "known_error": "It was 4% from the measured density (root mean square) in 45 oxide glasses and dense films.", "caution": "Some of these results are doubtful; see the notes after them.", "g_per_cm3": 2.41, "notes_on_the_results": {"caution": ["In cell 5, 8.8% of the volume lies over 2.2 Å from any atom, where another cell of this glass has 2%. Such holes can put the density, the conductivity and the dielectric constants far under a dense film's."]}}, "thermal_conductivity": {"method": "Calculated by the harmonic theory of Allen and Feldman, in r²SCAN+rVV10 without spin, by our plane-wave PAW DFT code. That relaxed each cell's atoms again at its volume, to 0.003 eV/Å, and found its force constants by perturbation theory, at 500 eV and Γ. They were interpolated to 4×4×4 wavevectors, with the long-ranged forces of the Born charges. A mode's diffusivity sums its couplings to the others by the heat flux, and we gave that sum's delta function a Gaussian's standard deviation of 1.6 meV, which is four spacings of the lower half of the modes. The modes have Bose–Einstein statistics, and the structure is frozen at every temperature. Anharmonicity, the long free paths of sound waves, any electrons' heat and a film's interfaces are left out.", "known_error": "It usually reads low, and it failed its check on films. For about 55 bulk oxide glasses at room temperature, it gave a median 0.8 of the measured value, and 0.65 to 1.1 for eight in ten. About a quarter of those were measured as diffusivities, which we multiplied by our own heat capacities. For 19 oxide and nitride films the median was 0.8 too, but that range was 0.5 to 1.6, and it predicted the changes between one laboratory's films no better than assuming none. In–Zn and In–Ga–Zn oxides read 0.45 to 0.75, and no oxide of Hf or Zr could be checked. Other temperatures are nearly unchecked, and the cold values can be much lower still, as Si₃N₄'s was at 100 K.", "numerical_tests": "In tests on three to fourteen oxide cells each, other k-points, a higher cutoff or HSE06 moved the value at 300 K by under 2%. Twice the atoms moved Al₂O₃'s by 2%, and SiO₂'s by −1 ± 8%. VASP's force constants, with our own sum, agreed within 3% in two cells.", "cautions": ["Some of these results are doubtful; see the notes after them."], "at_300_k_w_per_m_k": 0.957, "its_standard_error_over_the_cells": 0.03, "by_cell_at_300_k_w_per_m_k": {"1": 1.0, "2": 1.03, "3": 0.902, "4": 1.01, "5": 0.823, "6": 0.98}, "thermal_diffusivity_at_300_k_mm2_per_s": 0.545, "by_temperature_w_per_m_k": {"100 K": 0.44, "150 K": 0.636, "200 K": 0.776, "250 K": 0.879, "300 K": 0.957, "400 K": 1.07, "500 K": 1.13, "600 K": 1.18}, "notes_on_the_results": {"cautions": ["In cell 3, some interpolated modes away from Γ are imaginary, and are left out."]}}, "minimum_thermal_conductivity": {"method": "Cahill and Pohl's formula, for comparison, with the speeds of sound from Voigt's averages of VASP's r²SCAN+rVV10 elastic constants. For those a learned potential proposed how the ions follow a strain.", "known_error": "For about 75 oxides and nitrides, the value at 300 K was a median 1.0 times the measured one, and 0.7 to 1.6 for eight in ten. Such cells' Young's moduli average about a fifth under the measured ones, so the speeds are probably a tenth low.", "longitudinal_and_transverse_speeds_km_per_s": [6.48, 3.87], "at_300_k_w_per_m_k": 1.1, "at_high_temperature_w_per_m_k": 1.4}, "thermodynamics": {"method": "Our harmonic sums over the same r²SCAN+rVV10 modes of our DFT code, at constant volume.", "known_error": "They weren't checked against measurements. They leave out anharmonicity, expansion, the glass transition and the configurational entropy.", "heat_capacity_j_per_g_k": {"100 K": 0.24, "150 K": 0.393, "200 K": 0.524, "250 K": 0.635, "300 K": 0.73, "400 K": 0.874, "500 K": 0.972, "600 K": 1.04}, "vibrational_entropy_at_300_k_j_per_k_and_mole_of_atoms": 13.1, "zero_point_energy_mev_per_atom": 105.0}, "vibrations": {"method": "Our sums over the same harmonic r²SCAN+rVV10 modes and Allen–Feldman diffusivities of our DFT code, with the cells pooled. A participation ratio is 1 where all atoms share a mode's energy equally.", "known_error": "They weren't checked against measurements. In four cells of various glasses, VASP's wavenumbers agreed within about 5 cm⁻¹ (root mean square). So small a cell describes the lowest band poorly, and overstates a localised mode's participation ratio.", "columns": ["per cent of the modes", "their mean diffusivity in mm²/s", "per cent of the conductivity at 300 K", "their mean participation ratio at Γ", "per cent of the infrared intensity at Γ, by the Born charges of every cell"], "by_wavenumber_per_cm": {"0 to 100": [4.4, 1.062, 14.3, 0.43, 0.1], "100 to 200": [10.8, 0.802, 25.9, 0.48, 0.5], "200 to 300": [12.2, 0.627, 21.3, 0.47, 1.2], "300 to 400": [13.7, 0.5, 17.1, 0.5, 4.0], "400 to 500": [11.4, 0.383, 9.5, 0.47, 9.0], "500 to 600": [6.2, 0.288, 3.2, 0.38, 4.2], "600 to 700": [5.3, 0.344, 2.7, 0.35, 2.7], "700 to 800": [7.2, 0.31, 2.6, 0.33, 5.7], "800 to 900": [7.4, 0.187, 1.3, 0.24, 11.7], "900 to 1000": [5.6, 0.116, 0.4, 0.12, 20.0], "1000 to 1100": [7.4, 0.212, 0.8, 0.2, 25.5], "1100 to 1200": [6.1, 0.271, 0.6, 0.18, 11.4], "1200 to 1300": [2.2, 0.211, 0.1, 0.08, 3.7], "1300 to 1400": [0.1, 0.041, 0.0, 0.02, 0.2], "1400 to 1500": [0.1, 0.036, 0.0, 0.02, 0.2]}}, "dielectric_response": {"method": "Perturbation theory in r²SCAN+rVV10 by our DFT code, on a shifted 2×2×2 mesh, with the ions' part from the harmonic modes at Γ. One soft mode can dominate that part in a cell, so these are medians over every cell.", "known_error": "These weren't themselves checked against measurements. In 356 oxide cells both constants were a median 2% above those of a method in VASP, whose static constant erred by about 25% against measured oxides. That one was 1.6 to 1.8 times too high for five of nine films with much La or Zr, and only 0.4 to 0.6 of the four highest measured constants, those of Nb₂O₅, SrTa₂O₆, LaLuO₃ and a bismuth borate.", "electronic_dielectric_constant": 2.44, "static_dielectric_constant": 4.73, "mean_born_charges_e": {"Mg": 2.0, "N": -1.97, "O": -1.68, "Si": 3.17}}, "run_times": ["r²SCAN+rVV10 relaxation, perturbation theory with a field and Allen–Feldman sums in our DFT code, 6 runs (98 to 99 atoms): 345 to 465 s each on 16 vCPUs (AMD EPYC)."]}